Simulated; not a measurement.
{"property": "core-level binding energies and their shifts (XPS)", "surface": "α-cristobalite SiO₂(101) with 2.4 OSiMe₃ and 2.4 OH per nm²", "species": "CO2 (carbon dioxide), after a reaction on the surface. It has become C2H3O2 (with CH3 from the slab, bonded to the surface's Si). Within the slab 1 Si–C bond opened.", "structure_from": "r²SCAN+rVV10 in our DFT code relaxed it, after a search with a learned potential. That search was for the whole adsorbate and met this product on the way, so other products may lie lower, and the barrier to it wasn't calculated. In that functional it lies at -1.12 eV from the clean slab and the free adsorbate.", "series": ["Core levels of the products of the adsorption of oxidants on α-cristobalite SiO₂(101) with 2.4 OSiMe₃ and 2.4 OH per nm², changing the oxidant", "Core levels of the products of the adsorption of CO2 on the metals, nitrides and oxides that meet in selective deposition, changing the surface", "Core levels of the products of the adsorption of CO2 on α-cristobalite SiO₂(101), changing how the surface is ended"], "slab": "The slab was cut from the bulk crystal, with two sheets of tetrahedra. Its lowest layers are held at the bulk's places, and their cut bonds are capped with H. Its top was annealed with the learned potential PET-MAD-S 1.6, and r²SCAN+rVV10 then chose among several forms. SiMe₃ took the place of H in half of the silanols. Here its cell has 66 O, 36 Si, 48 H and 13 C in all, on 1.63 nm², which makes 0.61 of the added species per nm². The groups are crowded, and this is one of several ways to place them.", "definition": "A binding energy is the energy that takes one electron out of that atom's core shell, with the other electrons relaxed and the nuclei held, as in the main line of an X-ray photoelectron spectrum (XPS). It counts from the clean face's vacuum level, with the substrate's own lines held where they are on the clean face, as spectra are aligned in practice. A measured spectrum counts from the sample's Fermi level, and so lies several eV lower, so it's the distances between the lines here, the substrate's included, that compare with one. A shift is this line less the other, so that a positive one is a higher binding energy. Its initial-state part is the change in the depth of the shell's Kohn–Sham level without a hole, and its final-state part is the rest, which is negative where the hole is better screened. Satellites, multiplets and vibrations are left out.", "method": "Plane-wave PAW DFT in VASP 6.6.1, in r²SCAN, HSE06 and PBEsol, all on that one structure, with a cutoff of 450 eV, real-space projectors, Gaussian smearing of 0.05 eV, the Γ point, and the Coulomb kernel cut off across the vacuum. The PAW files are O, Si_GW, H and C. Each energy is the difference of two self-consistent total energies, with and without the hole (ΔSCF). The hole is spherical and has no spin, and the rest of the core is frozen. The runs have no spin. The electron leaves the slab. Our own classical correction turns the thin slab, with a hole in every cell, into a thick solid with one hole. It treats the hole as a charge in a layered dielectric (after Komsa and Pasquarello, Phys. Rev. Lett. 110, 095505, 2013), whose permittivity is the slab's own answer to a field in r²SCAN. With a hole the bands' fillings are held, with few or no empty bands, so VASP's warnings of too few bands and of their order are expected. The energy is minimised until a step gains under 3 meV, or for at most 16 steps (twice, if those still gain over 30), in PBEsol from the ground state's orbitals, and then in each other functional from the last one's. That aims at the state which grows out of the ground state, though where the hole pulls an empty level down, electrons can drift into it. Charges are Bader's, from critic2, and count the hole's own. They're only a rough guide to a shift, since a hole makes its atom's basin swell, and the border between two atoms of one element moves easily. So a species' gain of Bader electrons overstates what the hole draws from the slab, most of all where its atom is bonded to the surface. A bond here is a distance within about 0.4 Å of the sum of two covalent radii.", "scale": "The calculation gives only differences, so each functional is made to match one measured line of each element, which no shift depends on: O 1s at 539.9 eV in H2O gas (as given by Ozaki et al., 2016); C 1s at 290.84 eV in CH4 gas (as given by Wang and Chong, 2025); Si 2p3/2 at 107.1 eV in SiH4 gas (our estimate from the 107.3 eV that Ozaki et al., 2016 give for Si 2p, which we take for the doublet's centre).", "known_errors": "Our lab check was on OH, water and small molecules on oxides, half of them on TiO₂. r²SCAN missed 14 measured shifts between two lines of one element in one sample by 0.30 eV on average, or 11% of their mean size (HSE06 by 0.31 eV and PBEsol by 0.29 eV), and by 1.1 at most, and had the right sign in 14 of the 14 of 0.2 eV or more. It missed 4 distances between lines of unlike elements by 0.34 eV on average, or 0.16% (HSE06 by 0.26 eV and PBEsol by 0.53 eV), and by 0.5 at most. That met our own marks. It had no case like this one, with such a species on this sort of substrate, so these values' errors may be larger. On the molecules by which we chose the PAW files, r²SCAN's shifts differed on average from those of all-electron PySCF, whose whole core relaxes, by 0.03 eV for O (2%; 8 molecules; 0.05 eV in the final-state part alone), 0.05 eV for C (1%; 10 molecules; 0.03 eV in the final-state part alone) and 0.18 eV for Si (7%; 6 molecules; 0.11 eV in the final-state part alone). In tests on a few insulators and semiconductors, a line moved by 0.03 eV on average and 0.16 at most with the holes twice as far apart, at the same coverage (21 holes, in PBEsol); by 0.03 eV on average and 0.10 at most with a thicker slab (9 holes, in PBEsol); by 0.01 eV on average and 0.08 at most with a finer k-mesh (15 holes, in PBEsol); by 0.03 eV on average and 0.13 at most with a cutoff of 600 eV and exact projectors (9 holes, in r²SCAN). Between our thin slabs of one compound, the distance of the substrate's own lines from each other varies by up to about 0.4 eV (0.7 in SrTiO₃). No shift of a surface species from a free molecule was checked against measurements, and such a one also has the error of the face's vacuum level. The lines are for this coverage, and include the field of the species in the other cells. In three PBEsol tests outside metals, a quarter of the coverage moved a line by 0.14 to 0.37 eV, or 14 to 27% of the species' change to the vacuum level. A line also depends on its structure: bonds 0.02 Å shorter moved one molecule's Hf 4f by 0.22 eV.", "substrate": {"about": "Its own lines are of a hole on one atom near the clean slab's middle, which is only 7 Å under its outermost atoms, moved by their initial-state shifts to the mean of that element's atoms there.", "binding_energy_eV": {"Si 2p3/2": {"r²SCAN": 107.84, "HSE06": 107.87, "PBEsol": 107.58}, "O 1s": {"r²SCAN": 537.27, "HSE06": 537.23, "PBEsol": 537.22}}, "electronic_permittivity_in_the_slab's_middle_in_r²SCAN": 2.2, "change_of_the_vacuum_level_from_the_clean_face's_in_r²SCAN_eV": 0.11}, "lines": [{"line": "O 1s", "atom": "O1", "which_is": "O in CO2, bonded to C, and to Si of the surface", "atoms_like_it_with_itself": 1, "bond_lengths_ang": {"C": [1.36], "surface Si": [1.71]}, "hydrogen_bonds": ["accepted from O, 1.79 Å from the H"], "height_over_the_clean_face's_outermost_heavy_atom_ang": -1.4, "binding_energy_eV": {"r²SCAN": 538.03, "HSE06": 538.02, "PBEsol": 538.04}, "shifts": [{"from": "the substrate's own line", "eV": {"r²SCAN": 0.76, "HSE06": 0.79, "PBEsol": 0.82}, "initial-state_part_in_r²SCAN_eV": 0.98, "final-state_part_in_r²SCAN_eV": -0.22}, {"from": "free CO2's O bonded to C", "eV": {"r²SCAN": -3.41, "HSE06": -3.41, "PBEsol": -3.38}, "initial-state_part_in_r²SCAN_eV": -1.24, "final-state_part_in_r²SCAN_eV": -2.17}], "in_r²SCAN": {"bader_charge_without_and_with_the_hole_e": [-1.39, -0.8], "species'_gain_of_bader_electrons_with_the_hole": 0.41, "correction_for_the_hole's_images_already_included_eV": 2.21}}, {"line": "C 1s", "atom": "C2", "which_is": "C in CO2, bonded to 2 O, and to C of the surface", "atoms_like_it_with_itself": 1, "bond_lengths_ang": {"O": [1.21, 1.36], "surface C": [1.49]}, "height_over_the_clean_face's_outermost_heavy_atom_ang": -0.3, "doubt": "Its energy was slow to settle, probably as electrons drifted into a level that the hole pulls down. So every functional's value may include some or all of that transfer, and a measured line may be split, or lie higher. ", "binding_energy_eV": {"r²SCAN": 294.1, "HSE06": 294.34, "PBEsol": 293.93}, "shifts": [{"from": "free CO2's C bonded to 2 O", "eV": {"r²SCAN": -3.53, "HSE06": -3.57, "PBEsol": -3.45}, "initial-state_part_in_r²SCAN_eV": -1.21, "final-state_part_in_r²SCAN_eV": -2.32}], "in_r²SCAN": {"bader_charge_without_and_with_the_hole_e": [1.56, 0.45], "species'_gain_of_bader_electrons_with_the_hole": 0.69, "correction_for_the_hole's_images_already_included_eV": 2.25}}, {"line": "O 1s", "atom": "O3", "which_is": "O in CO2, bonded to C", "atoms_like_it_with_itself": 1, "bond_lengths_ang": {"C": [1.21]}, "height_over_the_clean_face's_outermost_heavy_atom_ang": 0.8, "binding_energy_eV": {"r²SCAN": 537.09, "HSE06": 537.08, "PBEsol": 537.1}, "shifts": [{"from": "the substrate's own line", "eV": {"r²SCAN": -0.18, "HSE06": -0.14, "PBEsol": -0.12}, "initial-state_part_in_r²SCAN_eV": -0.21, "final-state_part_in_r²SCAN_eV": 0.03}, {"from": "free CO2's O bonded to C", "eV": {"r²SCAN": -4.36, "HSE06": -4.34, "PBEsol": -4.32}, "initial-state_part_in_r²SCAN_eV": -2.42, "final-state_part_in_r²SCAN_eV": -1.94}], "in_r²SCAN": {"bader_charge_without_and_with_the_hole_e": [-1.21, -0.68], "species'_gain_of_bader_electrons_with_the_hole": 0.42, "correction_for_the_hole's_images_already_included_eV": 2.27}}, {"line": "Si 2p3/2", "atom": "Si4", "which_is": "surface Si bonded to O and 2 C, and to O of the species", "atoms_like_it_with_itself": 1, "bond_lengths_ang": {"O": [1.64], "C": [1.85, 1.85], "species O": [1.71]}, "height_over_the_clean_face's_outermost_heavy_atom_ang": -1.3, "binding_energy_eV": {"r²SCAN": 107.09, "HSE06": 107.13, "PBEsol": 106.97}, "shifts": [{"from": "the substrate's own line", "eV": {"r²SCAN": -0.76, "HSE06": -0.74, "PBEsol": -0.61}, "initial-state_part_in_r²SCAN_eV": -0.58, "final-state_part_in_r²SCAN_eV": -0.18}], "in_r²SCAN": {"bader_charge_without_and_with_the_hole_e": [2.99, 2.53], "correction_for_the_hole's_images_already_included_eV": 2.2}}, {"line": "C 1s", "atom": "C5", "which_is": "surface C bonded to 3 H, and to C of the species", "atoms_like_it_with_itself": 1, "bond_lengths_ang": {"H": [1.09, 1.09, 1.09], "species C": [1.49]}, "height_over_the_clean_face's_outermost_heavy_atom_ang": -0.6, "binding_energy_eV": {"r²SCAN": 290.1, "HSE06": 290.12, "PBEsol": 290.04}, "in_r²SCAN": {"bader_charge_without_and_with_the_hole_e": [-0.01, -1.13], "correction_for_the_hole's_images_already_included_eV": 2.23}}], "agreement_of_the_functionals": {"shifts_whose_sign_they_agree_on": 6, "shifts_whose_sign_they_disagree_on": 0, "their_mean_span": "0.07 eV, or 3% of the shifts' mean size"}, "clean_face's_top_atoms'_binding_energies_in_r²SCAN_eV": ["C bonded to 3 H and Si, 0.0 Å deep: 289.00", "Si bonded to O and 3 C, 1.4 Å deep: 105.70", "O bonded to H and Si, 3.3 Å deep: 537.76", "Si bonded to 4 O, 4.9 Å deep: 107.86", "O bonded to 2 Si, 2.7 Å deep: 536.72", "C bonded to 3 H and Si, 0.8 Å deep: 288.84", "C bonded to 3 H and Si, 1.9 Å deep: 288.60", "Si bonded to 4 O, 4.3 Å deep: 107.73"], "structure": {"about": "In Å, with z along the outward normal. The atoms with lines are numbered, and the rest of the species and the slab's nearest atoms follow.", "cell_ang": [[12.857, 0.0, 0.0], [-2.052, 12.692, 0.0], [0.0, 0.0, 23.0]], "atoms": ["O1 0.00 0.00 0.00", "C2 -0.80 -0.07 1.10", "O3 -0.35 -0.36 2.18", "Si4 1.61 -0.57 0.15", "C5 -2.24 0.21 0.81", "H -2.76 0.44 1.73", "H -2.34 1.02 0.08", "H -2.68 -0.68 0.36", "O 2.14 -0.49 -1.40", "H -0.94 -0.58 -1.40", "C 2.60 0.53 1.26", "C 1.53 -2.34 0.64", "H 3.17 -0.07 1.96", "H 1.30 -2.43 1.71", "H 1.94 1.18 1.84", "H 2.48 -2.85 0.45", "H 0.74 -2.87 0.10", "H 3.29 1.15 0.69", "H -0.53 2.27 1.92", "O -1.62 -1.07 -1.90", "H 4.37 -1.22 -0.63", "H -2.09 3.06 1.71", "H 1.56 2.50 -0.61", "Si 2.47 0.08 -2.87", "C -1.01 3.19 1.62", "H 1.96 -3.30 -1.77", "O -1.29 2.92 -1.25", "H -4.42 -2.27 -0.16", "H -4.98 -1.99 1.49"]}, "run_times": ["the ground state of a slab in VASP, in PBEsol and then r²SCAN and then HSE06, with its answer to a field (163 atoms): 1,768 s on 16 vCPUs (AMD EPYC).", "a core hole of a slab in VASP, in PBEsol and then r²SCAN and then HSE06, 5 runs (163 atoms): 849 to 1,186 s each on 16 vCPUs (AMD EPYC, Intel Xeon)."]}